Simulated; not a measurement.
{"material": "amorphous Ge₀.₇Y₀.₃O₁.₈₅ on GaN", "family": "amorphous insulators on GaN and silicon carbide", "design": {"channel": "GaN", "host": "Ge", "guest": "Y", "share": 0.3, "nitrogen": 0}, "what": "one periodic stack of amorphous Ge₀.₇Y₀.₃O₁.₈₅ and GaN(0001), with two interfaces", "formula": "Ga120Y12Ge28H18N120O83", "method": "Quenched from the melt with the learned potential PET-MAD, and partly relaxed in r²SCAN with the channel's inner planes held. The barriers use this stack's line-up, HSE06 edges for the channel, and dielectric-dependent PBE0 edges for the vibrating glass. The channel is two mirrored halves, whose backs are capped with hydrogen and face each other across a gap.", "check_against_measurements": {"summary": "Barriers for holes were compared with 18 photoemission values from three groups, mostly of simple oxides on GaN. A change of insulator within one group's values was 0.63 eV off, against 1.03 eV for predicting no change, but among the metal oxides alone it was hardly better than predicting no change. Barriers for electrons failed the same check (1.6 eV off, no better than no change), and oxynitrides, the interface's own dipole and the other properties are unchecked.", "properties": {"barrier for holes": {"bar": "missed, with an error in a change of 0.63 eV, where 0.5 was allowed and predicting no change gives 1.03", "least_change_taken_as_resolved": "0.65 eV"}}, "failed": {"barrier for electrons": "an error in a change of 1.63 eV, against a bar of 0.50 and 1.60 for predicting no change"}}, "known_limit": "Against 12 measured cases on GaN and SiC, ten of this method's conduction edges were within about 0.8 eV, as often high as low. MgO's was about 3 eV too low, and that of an oxide of Al and Ti 1.5 eV too high. So a change in the barrier for electrons between insulators was no better than predicting none.", "caveats": ["By our own rule, a cell is partly crystallised if its cations' strongest Bragg peak is over half a perfect crystal's. Glassy ones have 0.15 to 0.4 of it, and some lie between.", "The hybrid's gaps of these glasses can miss those of real films by about 2 eV either way. Silica's is 9.9 eV against a measured 8.9 (Afanas'ev and Stesmans, 2000), and MgO's barriers on GaN are 2.3 eV for holes and 0.1 for electrons, against a measured 1.2 and 2.8 (Supardan and colleagues, 2019)."], "quench_ps": 13.8, "partly_crystallised": false, "strongest_bragg_peak_of_the_cations": 0.292, "barriers_ev": {"electrons": 1.491, "holes": 1.425}, "r2scan_gap_at_one_k_point_ev": 2.417, "largest_force_left_ev_angstrom": 0.097, "structure_from_learned_potential": {"lattice_angstrom": [[9.567, 5.524, 0.0], [-9.567, 5.524, 0.0], [0.0, 0.0, 46.149]], "sites_fractional": [["Ga", 0.9921, 0.4975, 0.6085], ["Ga", 0.1625, 0.8286, 0.6098], ["Ga", 0.0019, 0.992, 0.6104], ["Ga", 0.1641, 0.338, 0.6083], ["Ga", 0.3324, 0.6683, 0.6068], ["Ga", 0.331, 0.1667, 0.608], ["Ga", 0.497, 0.5024, 0.6056], ["Ga", 0.6726, 0.8394, 0.6086], ["Ga", 0.5, 0.0036, 0.6091], ["Ga", 0.6631, 0.3374, 0.6061], ["Ga", 0.8327, 0.6671, 0.6054], ["Ga", 0.8332, 0.1697, 0.605], ["N", 0.1626, 0.664, 0.5949], ["N", 0.3285, 0.9966, 0.5955], ["N", 0.1624, 0.167, 0.5959], ["N", 0.331, 0.5024, 0.593], ["N", 0.5026, 0.8371, 0.5952], ["N", 0.4946, 0.3337, 0.5929], ["N", 0.6654, 0.6696, 0.5942], ["N", 0.8397, 0.0026, 0.5941], ["N", 0.6633, 0.1691, 0.5938], ["N", 0.8312, 0.5003, 0.5925], ["N", 0.0019, 0.8312, 0.5932], ["N", 0.999, 0.337, 0.5933], ["Ga", 0.1655, 0.6663, 0.5522], ["Ga", 0.3323, 0.9991, 0.5525], ["Ga", 0.1654, 0.1664, 0.5527], ["Ga", 0.3325, 0.5, 0.5512], ["Ga", 0.5009, 0.8343, 0.5522], ["Ga", 0.499, 0.333, 0.5511], ["Ga", 0.6665, 0.6674, 0.5516], ["Ga", 0.835, 0.9999, 0.5519], ["Ga", 0.6657, 0.1668, 0.5515], ["Ga", 0.8336, 0.4999, 0.551], ["Ga", 0.0012, 0.8338, 0.5515], ["Ga", 0.0005, 0.3345, 0.5514], ["N", 0.0, 0.5, 0.5378], ["N", 0.1667, 0.8333, 0.5378], ["N", 0.0, 0.0, 0.5378], ["N", 0.1667, 0.3333, 0.5378], ["N", 0.3333, 0.6667, 0.5378], ["N", 0.3333, 0.1667, 0.5378], ["N", 0.5, 0.5, 0.5378], ["N", 0.6667, 0.8333, 0.5378], ["N", 0.5, 0.0, 0.5378], ["N", 0.6667, 0.3333, 0.5378], ["N", 0.8333, 0.6667, 0.5378], ["N", 0.8333, 0.1667, 0.5378], ["Ga", 0.0, 0.5, 0.4954], ["Ga", 0.1667, 0.8333, 0.4954], ["Ga", 0.0, 0.0, 0.4954], ["Ga", 0.1667, 0.3333, 0.4954], ["Ga", 0.3333, 0.6667, 0.4954], ["Ga", 0.3333, 0.1667, 0.4954], ["Ga", 0.5, 0.5, 0.4954], ["Ga", 0.6667, 0.8333, 0.4954], ["Ga", 0.5, 0.0, 0.4954], ["Ga", 0.6667, 0.3333, 0.4954], ["Ga", 0.8333, 0.6667, 0.4954], ["Ga", 0.8333, 0.1667, 0.4954], ["N", 0.1667, 0.6667, 0.4815], ["N", 0.3333, 1.0, 0.4815], ["N", 0.1667, 0.1667, 0.4815], ["N", 0.3333, 0.5, 0.4815], ["N", 0.5, 0.8333, 0.4815], ["N", 0.5, 0.3333, 0.4815], ["N", 0.6667, 0.6667, 0.4815], ["N", 0.8333, 1.0, 0.4815], ["N", 0.6667, 0.1667, 0.4815], ["N", 0.8333, 0.5, 0.4815], ["N", 0.0, 0.8333, 0.4815], ["N", 1.0, 0.3333, 0.4815], ["Ga", 0.1667, 0.6667, 0.4391], ["Ga", 0.3333, 1.0, 0.4391], ["Ga", 0.1667, 0.1667, 0.4391], ["Ga", 0.3333, 0.5, 0.4391], ["Ga", 0.5, 0.8333, 0.4391], ["Ga", 0.5, 0.3333, 0.4391], ["Ga", 0.6667, 0.6667, 0.4391], ["Ga", 0.8333, 1.0, 0.4391], ["Ga", 0.6667, 0.1667, 0.4391], ["Ga", 0.8333, 0.5, 0.4391], ["Ga", 0.0, 0.8333, 0.4391], ["Ga", 1.0, 0.3333, 0.4391], ["N", 0.0, 0.5, 0.4253], ["N", 0.1667, 0.8333, 0.4253], ["N", 0.0, 0.0, 0.4253], ["N", 0.1667, 0.3333, 0.4253], ["N", 0.3333, 0.6667, 0.4253], ["N", 0.3333, 0.1667, 0.4253], ["N", 0.5, 0.5, 0.4253], ["N", 0.6667, 0.8333, 0.4253], ["N", 0.5, 0.0, 0.4253], ["N", 0.6667, 0.3333, 0.4253], ["N", 0.8333, 0.6667, 0.4253], ["N", 0.8333, 0.1667, 0.4253], ["Ga", 0.0, 0.5, 0.3829], ["Ga", 0.1667, 0.8333, 0.3829], ["Ga", 0.0, 0.0, 0.3829], ["Ga", 0.1667, 0.3333, 0.3829], ["Ga", 0.3333, 0.6667, 0.3829], ["Ga", 0.3333, 0.1667, 0.3829], ["Ga", 0.5, 0.5, 0.3829], ["Ga", 0.6667, 0.8333, 0.3829], ["Ga", 0.5, 0.0, 0.3829], ["Ga", 0.6667, 0.3333, 0.3829], ["Ga", 0.8333, 0.6667, 0.3829], ["Ga", 0.8333, 0.1667, 0.3829], ["N", 0.1667, 0.6667, 0.369], ["N", 0.3333, 1.0, 0.369], ["N", 0.1667, 0.1667, 0.369], ["N", 0.3333, 0.5, 0.369], ["N", 0.5, 0.8333, 0.369], ["N", 0.5, 0.3333, 0.369], ["N", 0.6667, 0.6667, 0.369], ["N", 0.8333, 1.0, 0.369], ["N", 0.6667, 0.1667, 0.369], ["N", 0.8333, 0.5, 0.369], ["N", 0.0, 0.8333, 0.369], ["N", 1.0, 0.3333, 0.369], ["H", 0.3333, 1.0, 0.3469], ["H", 0.1667, 0.1667, 0.3469], ["H", 0.3333, 0.5, 0.3469], ["H", 0.5, 0.8333, 0.3469], ["H", 0.6667, 0.6667, 0.3469], ["H", 0.6667, 0.1667, 0.3469], ["H", 0.8333, 0.5, 0.3469], ["H", 0.0, 0.8333, 0.3469], ["H", 1.0, 0.3333, 0.3469], ["Ga", 0.9995, 0.5, 0.0003], ["Ga", 0.1622, 0.8281, 0.0003], ["Ga", 0.0064, 0.0041, 0.0013], ["Ga", 0.1638, 0.3369, 0.9996], ["Ga", 0.3383, 0.6712, 0.0013], ["Ga", 0.3305, 0.1662, 0.0062], ["Ga", 0.4991, 0.4989, 0.0004], ["Ga", 0.6762, 0.8323, 0.9998], ["Ga", 0.5056, 0.0019, 0.9949], ["Ga", 0.672, 0.3338, 0.9972], ["Ga", 0.8319, 0.6627, 0.0029], ["Ga", 0.8354, 0.1659, 0.9981], ["N", 0.1693, 0.6667, 0.0141], ["N", 0.3352, 0.9989, 0.012], ["N", 0.1697, 0.1754, 0.0156], ["N", 0.3329, 0.5007, 0.0145], ["N", 0.5085, 0.8395, 0.0124], ["N", 0.503, 0.3317, 0.0128], ["N", 0.664, 0.6631, 0.0149], ["N", 0.838, 0.0001, 0.0139], ["N", 0.6661, 0.1653, 0.012], ["N", 0.8316, 0.4964, 0.0149], ["N", 0.9985, 0.8326, 0.0149], ["N", 0.9988, 0.3329, 0.0141], ["Ga", 0.1666, 0.6659, 0.0562], ["Ga", 0.3345, 0.9982, 0.0559], ["Ga", 0.1659, 0.1683, 0.0575], ["Ga", 0.3328, 0.4997, 0.0563], ["Ga", 0.5019, 0.8351, 0.0554], ["Ga", 0.5028, 0.3349, 0.0562], ["Ga", 0.6661, 0.6667, 0.0567], ["Ga", 0.8337, 0.0004, 0.056], ["Ga", 0.6666, 0.1663, 0.0547], ["Ga", 0.833, 0.4986, 0.0565], ["Ga", 0.9998, 0.8333, 0.0567], ["Ga", 0.9995, 0.3329, 0.0559], ["N", 0.0, 0.5, 0.0701], ["N", 0.1667, 0.8333, 0.0701], ["N", 0.0, 0.0, 0.0701], ["N", 0.1667, 0.3333, 0.0701], ["N", 0.3333, 0.6667, 0.0701], ["N", 0.3333, 0.1667, 0.0701], ["N", 0.5, 0.5, 0.0701], ["N", 0.6667, 0.8333, 0.0701], ["N", 0.5, 0.0, 0.0701], ["N", 0.6667, 0.3333, 0.0701], ["N", 0.8333, 0.6667, 0.0701], ["N", 0.8333, 0.1667, 0.0701], ["Ga", 0.0, 0.5, 0.1126], ["Ga", 0.1667, 0.8333, 0.1126], ["Ga", 0.0, 0.0, 0.1126], ["Ga", 0.1667, 0.3333, 0.1126], ["Ga", 0.3333, 0.6667, 0.1126], ["Ga", 0.3333, 0.1667, 0.1126], ["Ga", 0.5, 0.5, 0.1126], ["Ga", 0.6667, 0.8333, 0.1126], ["Ga", 0.5, 0.0, 0.1126], ["Ga", 0.6667, 0.3333, 0.1126], ["Ga", 0.8333, 0.6667, 0.1126], ["Ga", 0.8333, 0.1667, 0.1126], ["N", 0.1667, 0.6667, 0.1264], ["N", 0.3333, 1.0, 0.1264], ["N", 0.1667, 0.1667, 0.1264], ["N", 0.3333, 0.5, 0.1264], ["N", 0.5, 0.8333, 0.1264], ["N", 0.5, 0.3333, 0.1264], ["N", 0.6667, 0.6667, 0.1264], ["N", 0.8333, 1.0, 0.1264], ["N", 0.6667, 0.1667, 0.1264], ["N", 0.8333, 0.5, 0.1264], ["N", 0.0, 0.8333, 0.1264], ["N", 1.0, 0.3333, 0.1264], ["Ga", 0.1667, 0.6667, 0.1688], ["Ga", 0.3333, 1.0, 0.1688], ["Ga", 0.1667, 0.1667, 0.1688], ["Ga", 0.3333, 0.5, 0.1688], ["Ga", 0.5, 0.8333, 0.1688], ["Ga", 0.5, 0.3333, 0.1688], ["Ga", 0.6667, 0.6667, 0.1688], ["Ga", 0.8333, 1.0, 0.1688], ["Ga", 0.6667, 0.1667, 0.1688], ["Ga", 0.8333, 0.5, 0.1688], ["Ga", 0.0, 0.8333, 0.1688], ["Ga", 1.0, 0.3333, 0.1688], ["N", 0.0, 0.5, 0.1827], ["N", 0.1667, 0.8333, 0.1827], ["N", 0.0, 0.0, 0.1827], ["N", 0.1667, 0.3333, 0.1827], ["N", 0.3333, 0.6667, 0.1827], ["N", 0.3333, 0.1667, 0.1827], ["N", 0.5, 0.5, 0.1827], ["N", 0.6667, 0.8333, 0.1827], ["N", 0.5, 0.0, 0.1827], ["N", 0.6667, 0.3333, 0.1827], ["N", 0.8333, 0.6667, 0.1827], ["N", 0.8333, 0.1667, 0.1827], ["Ga", 0.0, 0.5, 0.2251], ["Ga", 0.1667, 0.8333, 0.2251], ["Ga", 0.0, 0.0, 0.2251], ["Ga", 0.1667, 0.3333, 0.2251], ["Ga", 0.3333, 0.6667, 0.2251], ["Ga", 0.3333, 0.1667, 0.2251], ["Ga", 0.5, 0.5, 0.2251], ["Ga", 0.6667, 0.8333, 0.2251], ["Ga", 0.5, 0.0, 0.2251], ["Ga", 0.6667, 0.3333, 0.2251], ["Ga", 0.8333, 0.6667, 0.2251], ["Ga", 0.8333, 0.1667, 0.2251], ["N", 0.1667, 0.6667, 0.239], ["N", 0.3333, 1.0, 0.239], ["N", 0.1667, 0.1667, 0.239], ["N", 0.3333, 0.5, 0.239], ["N", 0.5, 0.8333, 0.239], ["N", 0.5, 0.3333, 0.239], ["N", 0.6667, 0.6667, 0.239], ["N", 0.8333, 1.0, 0.239], ["N", 0.6667, 0.1667, 0.239], ["N", 0.8333, 0.5, 0.239], ["N", 0.0, 0.8333, 0.239], ["N", 1.0, 0.3333, 0.239], ["H", 0.3333, 1.0, 0.2611], ["H", 0.1667, 0.1667, 0.2611], ["H", 0.3333, 0.5, 0.2611], ["H", 0.5, 0.8333, 0.2611], ["H", 0.6667, 0.6667, 0.2611], ["H", 0.6667, 0.1667, 0.2611], ["H", 0.8333, 0.5, 0.2611], ["H", 0.0, 0.8333, 0.2611], ["H", 1.0, 0.3333, 0.2611], ["O", 0.3251, 0.7769, 0.7474], ["O", 0.9431, 0.4744, 0.6484], ["Ge", 0.6995, 0.8503, 0.7634], ["O", 0.5779, 0.8736, 0.7388], ["O", 0.3308, 0.6703, 0.6475], ["Y", 0.6358, 0.3735, 0.7899], ["Ge", 0.7235, 0.2434, 0.8546], ["O", 0.8487, 0.1544, 0.9601], ["O", 0.6663, 0.4511, 0.7393], ["O", 0.5639, 0.7649, 0.7939], ["Ge", 0.9348, 0.5464, 0.8828], ["O", 0.1834, 0.5469, 0.6894], ["O", 0.9997, 0.1374, 0.801], ["O", 0.844, 0.572, 0.913], ["Ge", 0.8034, 0.4903, 0.6659], ["Y", 0.4431, 0.0717, 0.9149], ["Ge", 0.7771, 0.0004, 0.8677], ["Ge", 0.4296, 0.7227, 0.7264], ["O", 0.2721, 0.1126, 0.8664], ["O", 0.1411, 0.7832, 0.6513], ["O", 0.8317, 0.1764, 0.6446], ["O", 0.706, 0.82, 0.9597], ["O", 0.0919, 0.9409, 0.8192], ["O", 0.9869, 0.5036, 0.9615], ["O", 0.7863, 0.3503, 0.6931], ["O", 0.676, 0.7138, 0.7398], ["Ge", 0.8043, 0.0273, 0.665], ["O", 0.6365, 0.5729, 0.7907], ["Y", 0.9351, 0.2077, 0.92], ["O", 0.1609, 0.3877, 0.6465], ["O", 0.6499, 0.3878, 0.644], ["O", 0.9097, 0.312, 0.7871], ["Y", 0.8483, 0.6745, 0.7433], ["O", 0.0205, 0.9468, 0.6486], ["Ge", 0.2306, 0.7209, 0.6754], ["O", 0.1453, 0.7616, 0.704], ["O", 0.5039, 0.9911, 0.9543], ["O", 0.6817, 0.3353, 0.9568], ["O", 0.4952, 0.0235, 0.6483], ["O", 0.8668, 0.5414, 0.7874], ["O", 0.4625, 0.4952, 0.6461], ["Ge", 0.5311, 0.0082, 0.6837], ["O", 0.2603, 0.3581, 0.8616], ["Y", 0.9809, 0.3374, 0.68], ["Ge", 0.9728, 0.795, 0.6713], ["Ge", 0.2746, 0.7512, 0.8728], ["O", 0.6347, 0.9353, 0.8446], ["O", 0.9996, 0.2025, 0.7378], ["O", 0.4389, 0.9234, 0.8063], ["O", 0.9601, 0.6953, 0.8614], ["Y", 0.0581, 0.9197, 0.8738], ["O", 0.398, 0.5812, 0.7525], ["O", 0.9386, 0.8502, 0.922], ["Y", 0.5308, 0.0222, 0.7633], ["Y", 0.4713, 0.4576, 0.7252], ["O", 0.8464, 0.6621, 0.6452], ["O", 0.5423, 0.5475, 0.8624], ["O", 0.3439, 0.1823, 0.6476], ["O", 0.0964, 0.1603, 0.9038], ["Ge", 0.3315, 0.5039, 0.949], ["O", 0.7163, 0.867, 0.6478], ["O", 0.8676, 0.8636, 0.775], ["O", 0.2359, 0.8599, 0.8516], ["O", 0.0712, 0.7809, 0.7631], ["Ge", 0.0977, 0.9227, 0.9431], ["Y", 0.0991, 0.1008, 0.7128], ["Ge", 0.4926, 0.8211, 0.8242], ["Ge", 0.7778, 0.7298, 0.9389], ["O", 0.6941, 0.0285, 0.6921], ["O", 0.7345, 0.989, 0.905], ["O", 0.3632, 0.5115, 0.8135], ["O", 0.3119, 0.3609, 0.6871], ["O", 0.5646, 0.1559, 0.8752], ["O", 0.6434, 0.2117, 0.8204], ["O", 0.3941, 0.8574, 0.9003], ["Ge", 0.3143, 0.513, 0.6685], ["O", 0.3712, 0.5543, 0.9121], ["O", 0.8053, 0.6298, 0.9637], ["O", 0.3672, 0.6706, 0.9614], ["O", 0.1212, 0.6031, 0.8856], ["O", 0.9674, 0.1265, 0.6814], ["O", 0.9757, 0.8763, 0.7049], ["Ge", 0.1487, 0.7155, 0.7402], ["O", 0.8271, 0.4264, 0.8554], ["O", 0.3277, 0.2053, 0.7256], ["O", 0.1303, 0.5955, 0.8013], ["O", 0.137, 0.0665, 0.7631], ["Ge", 0.9227, 0.1774, 0.7715], ["O", 0.5605, 0.3739, 0.6927], ["Ge", 0.5002, 0.5155, 0.8988], ["O", 0.4466, 0.6221, 0.6979], ["Ge", 0.8421, 0.4522, 0.9397], ["O", 0.6437, 0.6692, 0.9131], ["O", 0.8418, 0.1844, 0.8641], ["O", 0.8936, 0.9496, 0.8588], ["Ge", 0.3185, 0.1864, 0.7629], ["O", 0.461, 0.3124, 0.8261], ["O", 0.8875, 0.3759, 0.9098], ["Ge", 0.9919, 0.4878, 0.7795], ["Y", 0.0482, 0.7215, 0.8169], ["O", 0.6745, 0.2401, 0.7533], ["O", 0.0885, 0.0437, 0.9653], ["O", 0.0366, 0.5295, 0.7422], ["Ge", 0.4454, 0.3398, 0.6641], ["O", 0.409, 0.3664, 0.7708], ["O", 0.4686, 0.4801, 0.9611], ["O", 0.1385, 0.8117, 0.9614], ["O", 0.1696, 0.365, 0.959], ["Ge", 0.4075, 0.4248, 0.8393], ["Ge", 0.6488, 0.2997, 0.7192], ["Ge", 0.4803, 0.5685, 0.7852], ["O", 0.4209, 0.3316, 0.9062], ["Ge", 0.0192, 0.9949, 0.7931], ["O", 0.5162, 0.1125, 0.7107], ["Ge", 0.2543, 0.2362, 0.8866], ["Y", 0.5439, 0.8351, 0.9301], ["O", 0.219, 0.9903, 0.9152], ["Y", 0.4069, 0.0881, 0.8335], ["O", 0.3724, 0.7035, 0.8494], ["O", 0.8728, 0.6214, 0.6937], ["O", 0.4022, 0.832, 0.693], ["O", 0.4092, 0.1218, 0.7818], ["O", 0.7481, 0.0297, 0.7728]]}, "structure_after_r2scan": {"lattice_angstrom": [[9.567, 5.524, 0.0], [-9.567, 5.524, 0.0], [0.0, 0.0, 46.149]], "sites_fractional": [["Ga", 0.9933, 0.497, 0.6084], ["Ga", 0.1629, 0.8281, 0.61], ["Ga", 0.0026, 0.9916, 0.6103], ["Ga", 0.1646, 0.3374, 0.6083], ["Ga", 0.333, 0.6677, 0.6071], ["Ga", 0.3314, 0.1658, 0.608], ["Ga", 0.4973, 0.5009, 0.6062], ["Ga", 0.6729, 0.8386, 0.6088], ["Ga", 0.5004, 0.0027, 0.609], ["Ga", 0.6645, 0.3371, 0.6062], ["Ga", 0.8333, 0.6664, 0.6055], ["Ga", 0.8337, 0.1684, 0.6052], ["N", 0.1635, 0.664, 0.595], ["N", 0.3291, 0.9961, 0.5955], ["N", 0.1632, 0.1666, 0.5958], ["N", 0.332, 0.502, 0.5932], ["N", 0.5031, 0.8363, 0.5952], ["N", 0.4955, 0.3332, 0.5931], ["N", 0.6654, 0.6684, 0.5944], ["N", 0.84, 0.0015, 0.594], ["N", 0.6641, 0.1685, 0.5939], ["N", 0.8325, 0.5001, 0.5924], ["N", 0.0026, 0.8306, 0.5932], ["N", 0.9995, 0.3363, 0.5933], ["Ga", 0.1656, 0.6664, 0.5522], ["Ga", 0.3323, 0.999, 0.5525], ["Ga", 0.1654, 0.1664, 0.5528], ["Ga", 0.3327, 0.5001, 0.5514], ["Ga", 0.501, 0.8342, 0.5523], ["Ga", 0.4992, 0.3331, 0.5513], ["Ga", 0.6664, 0.6673, 0.5517], ["Ga", 0.835, 0.9999, 0.5519], ["Ga", 0.6658, 0.1668, 0.5516], ["Ga", 0.8337, 0.4999, 0.551], ["Ga", 0.0013, 0.8338, 0.5515], ["Ga", 0.0005, 0.3345, 0.5515], ["N", 0.0, 0.5, 0.5378], ["N", 0.1667, 0.8333, 0.5378], ["N", 0.0, 0.0, 0.5378], ["N", 0.1667, 0.3333, 0.5378], ["N", 0.3333, 0.6667, 0.5378], ["N", 0.3333, 0.1667, 0.5378], ["N", 0.5, 0.5, 0.5378], ["N", 0.6667, 0.8333, 0.5378], ["N", 0.5, 0.0, 0.5378], ["N", 0.6667, 0.3333, 0.5378], ["N", 0.8333, 0.6667, 0.5378], ["N", 0.8333, 0.1667, 0.5378], ["Ga", 0.0, 0.5, 0.4954], ["Ga", 0.1667, 0.8333, 0.4954], ["Ga", 0.0, 0.0, 0.4954], ["Ga", 0.1667, 0.3333, 0.4954], ["Ga", 0.3333, 0.6667, 0.4954], ["Ga", 0.3333, 0.1667, 0.4954], ["Ga", 0.5, 0.5, 0.4954], ["Ga", 0.6667, 0.8333, 0.4954], ["Ga", 0.5, 0.0, 0.4954], ["Ga", 0.6667, 0.3333, 0.4954], ["Ga", 0.8333, 0.6667, 0.4954], ["Ga", 0.8333, 0.1667, 0.4954], ["N", 0.1667, 0.6667, 0.4815], ["N", 0.3333, 1.0, 0.4815], ["N", 0.1667, 0.1667, 0.4815], ["N", 0.3333, 0.5, 0.4815], ["N", 0.5, 0.8333, 0.4815], ["N", 0.5, 0.3333, 0.4815], ["N", 0.6667, 0.6667, 0.4815], ["N", 0.8333, 1.0, 0.4815], ["N", 0.6667, 0.1667, 0.4815], ["N", 0.8333, 0.5, 0.4815], ["N", 0.0, 0.8333, 0.4815], ["N", 1.0, 0.3333, 0.4815], ["Ga", 0.1667, 0.6667, 0.4391], ["Ga", 0.3333, 1.0, 0.4391], ["Ga", 0.1667, 0.1667, 0.4391], ["Ga", 0.3333, 0.5, 0.4391], ["Ga", 0.5, 0.8333, 0.4391], ["Ga", 0.5, 0.3333, 0.4391], ["Ga", 0.6667, 0.6667, 0.4391], ["Ga", 0.8333, 1.0, 0.4391], ["Ga", 0.6667, 0.1667, 0.4391], ["Ga", 0.8333, 0.5, 0.4391], ["Ga", 0.0, 0.8333, 0.4391], ["Ga", 1.0, 0.3333, 0.4391], ["N", 0.0, 0.5, 0.4253], ["N", 0.1667, 0.8333, 0.4253], ["N", 0.0, 0.0, 0.4253], ["N", 0.1667, 0.3333, 0.4253], ["N", 0.3333, 0.6667, 0.4253], ["N", 0.3333, 0.1667, 0.4253], ["N", 0.5, 0.5, 0.4253], ["N", 0.6667, 0.8333, 0.4253], ["N", 0.5, 0.0, 0.4253], ["N", 0.6667, 0.3333, 0.4253], ["N", 0.8333, 0.6667, 0.4253], ["N", 0.8333, 0.1667, 0.4253], ["Ga", 0.0, 0.5, 0.3829], ["Ga", 0.1667, 0.8333, 0.3829], ["Ga", 0.0, 0.0, 0.3829], ["Ga", 0.1667, 0.3333, 0.3829], ["Ga", 0.3333, 0.6667, 0.3829], ["Ga", 0.3333, 0.1667, 0.3829], ["Ga", 0.5, 0.5, 0.3829], ["Ga", 0.6667, 0.8333, 0.3829], ["Ga", 0.5, 0.0, 0.3829], ["Ga", 0.6667, 0.3333, 0.3829], ["Ga", 0.8333, 0.6667, 0.3829], ["Ga", 0.8333, 0.1667, 0.3829], ["N", 0.1667, 0.6667, 0.369], ["N", 0.3333, 1.0, 0.369], ["N", 0.1667, 0.1667, 0.369], ["N", 0.3333, 0.5, 0.369], ["N", 0.5, 0.8333, 0.369], ["N", 0.5, 0.3333, 0.369], ["N", 0.6667, 0.6667, 0.369], ["N", 0.8333, 1.0, 0.369], ["N", 0.6667, 0.1667, 0.369], ["N", 0.8333, 0.5, 0.369], ["N", 0.0, 0.8333, 0.369], ["N", 1.0, 0.3333, 0.369], ["H", 0.3333, 1.0, 0.3469], ["H", 0.1667, 0.1667, 0.3469], ["H", 0.3333, 0.5, 0.3469], ["H", 0.5, 0.8333, 0.3469], ["H", 0.6667, 0.6667, 0.3469], ["H", 0.6667, 0.1667, 0.3469], ["H", 0.8333, 0.5, 0.3469], ["H", 0.0, 0.8333, 0.3469], ["H", 1.0, 0.3333, 0.3469], ["Ga", 0.9992, 0.4995, 0.0002], ["Ga", 0.1618, 0.8277, 0.0004], ["Ga", 0.0067, 0.004, 0.0014], ["Ga", 0.1639, 0.3362, 0.9997], ["Ga", 0.3373, 0.6705, 0.0015], ["Ga", 0.3307, 0.1662, 0.006], ["Ga", 0.4997, 0.4993, 0.0004], ["Ga", 0.6754, 0.8324, 0.9998], ["Ga", 0.5049, 0.0013, 0.9947], ["Ga", 0.6729, 0.3339, 0.9971], ["Ga", 0.8318, 0.663, 0.0029], ["Ga", 0.8355, 0.1657, 0.998], ["N", 0.1688, 0.6662, 0.0142], ["N", 0.3351, 0.9987, 0.012], ["N", 0.1696, 0.1746, 0.0156], ["N", 0.3331, 0.5004, 0.0145], ["N", 0.5079, 0.839, 0.0123], ["N", 0.5036, 0.332, 0.0127], ["N", 0.6641, 0.6637, 0.015], ["N", 0.8379, 0.9999, 0.0138], ["N", 0.6659, 0.1648, 0.012], ["N", 0.8321, 0.4967, 0.0149], ["N", 0.9987, 0.8327, 0.015], ["N", 0.999, 0.3328, 0.0141], ["Ga", 0.1664, 0.6658, 0.0562], ["Ga", 0.3345, 0.9982, 0.0559], ["Ga", 0.1659, 0.1684, 0.0575], ["Ga", 0.3327, 0.4996, 0.0563], ["Ga", 0.5019, 0.8352, 0.0553], ["Ga", 0.5029, 0.3349, 0.0561], ["Ga", 0.6661, 0.6668, 0.0567], ["Ga", 0.8337, 0.0004, 0.0559], ["Ga", 0.6665, 0.1662, 0.0546], ["Ga", 0.833, 0.4987, 0.0564], ["Ga", 0.9996, 0.8332, 0.0567], ["Ga", 0.9995, 0.3329, 0.0559], ["N", 0.0, 0.5, 0.0701], ["N", 0.1667, 0.8333, 0.0701], ["N", 0.0, 0.0, 0.0701], ["N", 0.1667, 0.3333, 0.0701], ["N", 0.3333, 0.6667, 0.0701], ["N", 0.3333, 0.1667, 0.0701], ["N", 0.5, 0.5, 0.0701], ["N", 0.6667, 0.8333, 0.0701], ["N", 0.5, 0.0, 0.0701], ["N", 0.6667, 0.3333, 0.0701], ["N", 0.8333, 0.6667, 0.0701], ["N", 0.8333, 0.1667, 0.0701], ["Ga", 0.0, 0.5, 0.1126], ["Ga", 0.1667, 0.8333, 0.1126], ["Ga", 0.0, 0.0, 0.1126], ["Ga", 0.1667, 0.3333, 0.1126], ["Ga", 0.3333, 0.6667, 0.1126], ["Ga", 0.3333, 0.1667, 0.1126], ["Ga", 0.5, 0.5, 0.1126], ["Ga", 0.6667, 0.8333, 0.1126], ["Ga", 0.5, 0.0, 0.1126], ["Ga", 0.6667, 0.3333, 0.1126], ["Ga", 0.8333, 0.6667, 0.1126], ["Ga", 0.8333, 0.1667, 0.1126], ["N", 0.1667, 0.6667, 0.1264], ["N", 0.3333, 1.0, 0.1264], ["N", 0.1667, 0.1667, 0.1264], ["N", 0.3333, 0.5, 0.1264], ["N", 0.5, 0.8333, 0.1264], ["N", 0.5, 0.3333, 0.1264], ["N", 0.6667, 0.6667, 0.1264], ["N", 0.8333, 1.0, 0.1264], ["N", 0.6667, 0.1667, 0.1264], ["N", 0.8333, 0.5, 0.1264], ["N", 0.0, 0.8333, 0.1264], ["N", 1.0, 0.3333, 0.1264], ["Ga", 0.1667, 0.6667, 0.1688], ["Ga", 0.3333, 1.0, 0.1688], ["Ga", 0.1667, 0.1667, 0.1688], ["Ga", 0.3333, 0.5, 0.1688], ["Ga", 0.5, 0.8333, 0.1688], ["Ga", 0.5, 0.3333, 0.1688], ["Ga", 0.6667, 0.6667, 0.1688], ["Ga", 0.8333, 1.0, 0.1688], ["Ga", 0.6667, 0.1667, 0.1688], ["Ga", 0.8333, 0.5, 0.1688], ["Ga", 0.0, 0.8333, 0.1688], ["Ga", 1.0, 0.3333, 0.1688], ["N", 0.0, 0.5, 0.1827], ["N", 0.1667, 0.8333, 0.1827], ["N", 0.0, 0.0, 0.1827], ["N", 0.1667, 0.3333, 0.1827], ["N", 0.3333, 0.6667, 0.1827], ["N", 0.3333, 0.1667, 0.1827], ["N", 0.5, 0.5, 0.1827], ["N", 0.6667, 0.8333, 0.1827], ["N", 0.5, 0.0, 0.1827], ["N", 0.6667, 0.3333, 0.1827], ["N", 0.8333, 0.6667, 0.1827], ["N", 0.8333, 0.1667, 0.1827], ["Ga", 0.0, 0.5, 0.2251], ["Ga", 0.1667, 0.8333, 0.2251], ["Ga", 0.0, 0.0, 0.2251], ["Ga", 0.1667, 0.3333, 0.2251], ["Ga", 0.3333, 0.6667, 0.2251], ["Ga", 0.3333, 0.1667, 0.2251], ["Ga", 0.5, 0.5, 0.2251], ["Ga", 0.6667, 0.8333, 0.2251], ["Ga", 0.5, 0.0, 0.2251], ["Ga", 0.6667, 0.3333, 0.2251], ["Ga", 0.8333, 0.6667, 0.2251], ["Ga", 0.8333, 0.1667, 0.2251], ["N", 0.1667, 0.6667, 0.239], ["N", 0.3333, 1.0, 0.239], ["N", 0.1667, 0.1667, 0.239], ["N", 0.3333, 0.5, 0.239], ["N", 0.5, 0.8333, 0.239], ["N", 0.5, 0.3333, 0.239], ["N", 0.6667, 0.6667, 0.239], ["N", 0.8333, 1.0, 0.239], ["N", 0.6667, 0.1667, 0.239], ["N", 0.8333, 0.5, 0.239], ["N", 0.0, 0.8333, 0.239], ["N", 1.0, 0.3333, 0.239], ["H", 0.3333, 1.0, 0.2611], ["H", 0.1667, 0.1667, 0.2611], ["H", 0.3333, 0.5, 0.2611], ["H", 0.5, 0.8333, 0.2611], ["H", 0.6667, 0.6667, 0.2611], ["H", 0.6667, 0.1667, 0.2611], ["H", 0.8333, 0.5, 0.2611], ["H", 0.0, 0.8333, 0.2611], ["H", 1.0, 0.3333, 0.2611], ["O", 0.3263, 0.7728, 0.7478], ["O", 0.9471, 0.4739, 0.6484], ["Ge", 0.6993, 0.8465, 0.7644], ["O", 0.5799, 0.8702, 0.7393], ["O", 0.3293, 0.6675, 0.6476], ["Y", 0.6363, 0.3691, 0.7899], ["Ge", 0.7219, 0.2366, 0.8545], ["O", 0.8472, 0.1551, 0.96], ["O", 0.6674, 0.4482, 0.7389], ["O", 0.5628, 0.7589, 0.7944], ["Ge", 0.9332, 0.541, 0.8823], ["O", 0.1833, 0.5443, 0.6897], ["O", 0.9967, 0.135, 0.8026], ["O", 0.8458, 0.5634, 0.913], ["Ge", 0.8063, 0.4884, 0.6658], ["Y", 0.4384, 0.065, 0.9141], ["Ge", 0.7691, 0.9886, 0.8671], ["Ge", 0.4312, 0.7192, 0.7269], ["O", 0.2739, 0.107, 0.8671], ["O", 0.1422, 0.7838, 0.6517], ["O", 0.8357, 0.1737, 0.6447], ["O", 0.6994, 0.8187, 0.9595], ["O", 0.0919, 0.9395, 0.8202], ["O", 0.9878, 0.501, 0.9614], ["O", 0.7883, 0.3487, 0.693], ["O", 0.678, 0.7107, 0.7407], ["Ge", 0.8058, 0.0245, 0.6654], ["O", 0.6375, 0.5683, 0.7915], ["Y", 0.9246, 0.1903, 0.919], ["O", 0.1613, 0.3846, 0.6467], ["O", 0.6543, 0.3853, 0.6441], ["O", 0.9069, 0.31, 0.7881], ["Y", 0.8494, 0.6715, 0.743], ["O", 0.0177, 0.945, 0.6485], ["Ge", 0.2308, 0.7192, 0.6757], ["O", 0.146, 0.7584, 0.7045], ["O", 0.4993, 0.9873, 0.954], ["O", 0.6828, 0.3331, 0.9568], ["O", 0.4946, 0.0186, 0.6482], ["O", 0.8659, 0.5382, 0.7869], ["O", 0.4593, 0.4896, 0.6465], ["Ge", 0.531, 0.005, 0.6836], ["O", 0.2562, 0.3498, 0.8616], ["Y", 0.9819, 0.3349, 0.68], ["Ge", 0.9732, 0.7938, 0.671], ["Ge", 0.2702, 0.7442, 0.8723], ["O", 0.6272, 0.9315, 0.8442], ["O", 0.9959, 0.1963, 0.7395], ["O", 0.4341, 0.9163, 0.8059], ["O", 0.9572, 0.6902, 0.8614], ["Y", 0.0537, 0.9159, 0.8739], ["O", 0.3988, 0.5773, 0.7528], ["O", 0.9344, 0.8465, 0.9222], ["Y", 0.5316, 0.0193, 0.7636], ["Y", 0.4725, 0.4547, 0.7254], ["O", 0.8481, 0.6604, 0.6451], ["O", 0.5381, 0.5387, 0.8628], ["O", 0.3421, 0.1779, 0.6476], ["O", 0.0888, 0.1468, 0.9023], ["Ge", 0.3302, 0.5025, 0.9491], ["O", 0.7162, 0.8652, 0.6479], ["O", 0.8685, 0.8623, 0.7759], ["O", 0.2329, 0.8546, 0.8515], ["O", 0.0716, 0.7788, 0.7629], ["Ge", 0.0937, 0.9178, 0.9431], ["Y", 0.0951, 0.0962, 0.7144], ["Ge", 0.4867, 0.8134, 0.8239], ["Ge", 0.7734, 0.7297, 0.9394], ["O", 0.6944, 0.0269, 0.6921], ["O", 0.7259, 0.9742, 0.9045], ["O", 0.3619, 0.5049, 0.8136], ["O", 0.3089, 0.3579, 0.6878], ["O", 0.5637, 0.1529, 0.8752], ["O", 0.6417, 0.2052, 0.8202], ["O", 0.3892, 0.8514, 0.8997], ["Ge", 0.3136, 0.5109, 0.6688], ["O", 0.3734, 0.5565, 0.9123], ["O", 0.8044, 0.6321, 0.9639], ["O", 0.3609, 0.6674, 0.9616], ["O", 0.1185, 0.5964, 0.8854], ["O", 0.9674, 0.1242, 0.6825], ["O", 0.9758, 0.8738, 0.7047], ["Ge", 0.1502, 0.7124, 0.7406], ["O", 0.8274, 0.4196, 0.8551], ["O", 0.3242, 0.2004, 0.726], ["O", 0.1284, 0.5941, 0.8024], ["O", 0.137, 0.0659, 0.7647], ["Ge", 0.9194, 0.1741, 0.7731], ["O", 0.5572, 0.3677, 0.6926], ["Ge", 0.4986, 0.5109, 0.8994], ["O", 0.447, 0.6192, 0.6981], ["Ge", 0.8436, 0.442, 0.9391], ["O", 0.6445, 0.6635, 0.9127], ["O", 0.8365, 0.1736, 0.8644], ["O", 0.8839, 0.936, 0.8577], ["Ge", 0.3186, 0.1833, 0.7634], ["O", 0.4574, 0.3056, 0.826], ["O", 0.8864, 0.3637, 0.9098], ["Ge", 0.9924, 0.4856, 0.7802], ["Y", 0.0431, 0.7184, 0.817], ["O", 0.674, 0.2363, 0.753], ["O", 0.0864, 0.0406, 0.9652], ["O", 0.0402, 0.5264, 0.743], ["Ge", 0.4371, 0.3334, 0.665], ["O", 0.4124, 0.3633, 0.7709], ["O", 0.4713, 0.485, 0.961], ["O", 0.1361, 0.8088, 0.9616], ["O", 0.1715, 0.3603, 0.9591], ["Ge", 0.4044, 0.4176, 0.8395], ["Ge", 0.6488, 0.2962, 0.7188], ["Ge", 0.4809, 0.5629, 0.7854], ["O", 0.4138, 0.3271, 0.9074], ["Ge", 0.0181, 0.9941, 0.7945], ["O", 0.5159, 0.1101, 0.7103], ["Ge", 0.251, 0.2289, 0.8867], ["Y", 0.5336, 0.8266, 0.93], ["O", 0.2149, 0.9862, 0.9154], ["Y", 0.4051, 0.0824, 0.8334], ["O", 0.369, 0.696, 0.8494], ["O", 0.8737, 0.6195, 0.6936], ["O", 0.4028, 0.8298, 0.6932], ["O", 0.4097, 0.1184, 0.7819], ["O", 0.746, 0.0253, 0.7741]]}, "definitions": "The barrier for holes is the channel's valence edge less the insulator's, and that for electrons is the insulator's conduction edge less the channel's. By our own rule, the glass's valence edge passes over one filled level for every 20 anions, which in oxides usually puts it 0.2 to 0.7 eV under the highest, and with nitrogen can put it further. Its conduction edge passes over up to as many empty levels that are spread over fewer than ten atoms.", "run_times": ["r²SCAN and HSE06 on the channel's crystal (4 atoms): 11 s on 16 vCPUs (Intel Xeon).", "melt, quench and vibrations of the glass with PET-MAD, 6 runs (114 atoms): 2,127 to 2,451 s each on 4 vCPUs (AMD EPYC).", "r²SCAN relaxation of the glass in the DFT code, 6 runs (114 atoms): 154 to 641 s each on 16 vCPUs (AMD EPYC).", "levels of the glass in the DFT code, once with HSE06 and twice with dielectric-dependent PBE0, 6 runs (114 atoms): 334 to 1,002 s each on 16 vCPUs (AMD EPYC, Intel Xeon).", "melt and quench of the insulator on the channel with PET-MAD, 10 runs (291 atoms): 1,271 to 1,868 s each on 16 vCPUs (AMD EPYC).", "r²SCAN relaxation of the stack in the DFT code, 10 runs (381 atoms): 328 to 844 s each on 16 vCPUs (AMD EPYC, Intel Xeon)."]}